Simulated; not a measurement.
{"fragment": "CH3CCHN(CH3)CH3", "formula": "C5H10N", "face": "NiAl(110)", "about": "Part of a network of reactions for the thermal atomic layer deposition of NiAl on itself. The slab was cut from the crystal at rev-vdW-DF2's lattice (a = 2.881 Å), and is 6.2 Å thick, with its lowest 50% of atoms held and Al and Ni outermost. In rev-vdW-DF2 it had the lowest surface energy of 8 endings of 5 low-index faces that aren't polar, each in its smallest cell, at chemical potentials midway between those of the film's equilibria with its two neighbouring solids. In rev-vdW-DF2's tests of this slab with Cl, CO and an adatom, a finer k-mesh than the energies' moved an energy of adsorption by up to 0.02 eV (1.2%), a wider cell (where the site was the same) by 0.01 eV (1.1%), and more held layers by 0.04 eV (2.9%), where the percentages are of those energies' mean size.", "method": "Plane-wave PAW DFT. rev-vdW-DF2 made the structures and vibrations, from starts that learned potentials proposed, and r²SCAN+rVV10, optB88-vdW and RPBE are single points on those structures. optB88-vdW is close kin to rev-vdW-DF2, so their agreement shows little, and RPBE has no dispersion, so it binds large fragments too weakly. A star marks what is adsorbed. Each fragment is alone in its cell on a clean face, where a film that grows is crowded and rough. Energies are electronic, with no zero-point energy unless they say so. The slab is Al32Ni32, with its lowest 32 atoms held, in a cell of 0.94 nm² by 22.5 Å, with a dipole correction. Its k-mesh is 2×2 shifted for structures and 3×3 for energies, which are extrapolated from a Gaussian smearing of 0.2 eV. Each energy had a search for lower electronic states. rev-vdW-DF2's also tested for a magnet, and the other methods have spin only where it found one. Free molecules and solids were relaxed in rev-vdW-DF2 too, in cells and meshes of their own, and each method has one cutoff for them and the slab. Atoms count as bonded within 1.22 times the sum of their covalent radii plus 0.1 Å, and hollows of different stacking aren't told apart. Wavenumbers are with the slab held still, so by the reduced mass the stretch of a bond to one of its atoms is too low, by up to about half where that atom is much the lighter.", "search": "The learned potential PET-MAD relaxed 112 starts, which were made by docking it at random sites. It then tried 96 changes to the lowest. Another learned potential relaxed 144 more starts. DFT relaxed 5 of the proposed structures.", "known_errors": ["Against 9 binding energies of H, O and small molecules on Ru, Rh and Ir, derived from measurements, the mean absolute error was 0.33 eV (29% of the mean size) in rev-vdW-DF2, 0.49 (43%) in r²SCAN+rVV10, 0.33 (29%) in optB88-vdW and 0.29 (25%) in RPBE. In rev-vdW-DF2, all of them were too strong. RPBE's error is mostly that of NH₃ and two alkanes, which it binds too weakly or not at all. In rev-vdW-DF2, 7 differences between them of over 0.2 eV (0.61 on average) were 25% off, and 100% had the right sign. So rev-vdW-DF2 missed our pass mark (0.2 eV and 25%, with differences under 50% off and 85% right in sign). Trends between faces are barely tested. No measured case had a halogen, a precursor or a large ligand, or was on Mo or a compound.", "A random 75 early fragments were searched again, about three times as hard and from another seed. In rev-vdW-DF2 that found a state over 0.1 eV lower (3% of a mean formation energy) in 6 of them, by at most 0.8 eV. The larger ones among them had had about 50 to 65 starts on PET-MAD, where later ones have 112."], "first_starts_that_became_something_else_on_PET-MAD": {"CH3CCN(CH3)CH3* + H*": 2}, "formation_energy_eV": {"reaction": "5 CH4(g) + NH3(g) → CH3CCHN(CH3)CH3* + 6.5 H2(g)", "rev-vdW-DF2": 4.57, "r²SCAN+rVV10": 5.03, "optB88-vdW": 4.51, "RPBE": 6.88, "range": "2.37 eV, 45% of their mean size (0.52 eV without RPBE)", "signs": "agree"}, "in_rev-vdW-DF2": {"bonded": "C to 1 Al and 1 Ni; C to 1 Ni; N to 1 Al", "bonds_to_the_slab_Å": {"C5–Al(s)": [2.02], "C5–Ni(s)": [2.12], "C6–Ni(s)": [2.08], "N8–Al(s)": [2.07]}, "own_bonds_Å": {"C1–C5": 1.52, "C5–C6": 1.41, "C6–N8": 1.49, "N8–C9": 1.49, "N8–C13": 1.48}, "bader_charge_e": -1.02, "bader_charges_e": {"C1": 0.01, "C5": -0.69, "C6": 0.1, "N8": -1.13, "C9": 0.28, "C13": 0.28}, "work_function_eV": {"clean": 4.89, "with_it": 3.7}, "d_band_centre_of_the_bonded_atoms_when_clean_eV": -1.53, "largest_move_of_a_slab_atom_Å": 0.27, "poses_and_their_eV_above_it_on_the_structures_mesh": [["C to 1 Al and 1 Ni; C to 1 Ni; N to 1 Al", 0.0], ["C to 1 Ni; N to 1 Al", 0.13], ["C to 1 Al and 2 Ni; C to 1 Ni; N to 1 Al", 0.18], ["C to 1 Al and 1 Ni; C to 1 Ni; N to 1 Al", 0.2], ["C to 1 Al and 1 Ni; C to 1 Al and 2 Ni; H to 1 Ni; N to 1 Al", 0.39]], "structure_Å": "C1 0.00 0.00 2.50; H2 -0.42 0.60 3.33; H3 0.56 -0.84 2.94; H4 0.72 0.66 1.99; C5 -1.15 -0.47 1.63; C6 -1.71 -1.70 2.02; H7 -1.21 -2.29 2.80; N8 -3.19 -1.89 2.10; C9 -3.84 -0.81 2.89; H10 -3.66 0.16 2.41; H11 -4.92 -1.00 2.92; H12 -3.42 -0.80 3.92; C13 -3.48 -3.18 2.76; H14 -4.57 -3.35 2.76; H15 -2.99 -4.00 2.21; H16 -3.11 -3.15 3.80; Al(s) -1.93 0.58 0.10; Ni(s) -1.00 -1.92 0.08; Al(s) -3.63 -1.88 0.07"}, "run_times": ["a search for a fragment's poses with the learned potential PET-MAD (80 atoms): 671 s on 16 vCPUs (AMD EPYC).", "relaxations with a learned potential, and not DFT (80 atoms): 22 s on one shared H100.", "rev-vdW-DF2 relaxation of a slab, 6 runs (64 to 80 atoms): 23 to 104 s each on 16 vCPUs (AMD EPYC).", "rev-vdW-DF2 single point on a slab, with a search for lower electronic states, 3 runs (64 to 80 atoms): 11 to 233 s each on 16 vCPUs (AMD EPYC).", "r²SCAN+rVV10 single point on a slab, with a search for lower electronic states, 2 runs (64 to 80 atoms): 71 to 120 s each on 16 vCPUs (AMD EPYC).", "optB88-vdW single point on a slab, with a search for lower electronic states, 2 runs (64 to 80 atoms): 18 to 41 s each on 16 vCPUs (AMD EPYC).", "RPBE single point on a slab, with a search for lower electronic states, 2 runs (64 to 80 atoms): 17 to 29 s each on 16 vCPUs (AMD EPYC).", "rev-vdW-DF2 force constants of an adsorbate by finite differences in the DFT code, 3 runs (80 atoms): 370 to 478 s each on 16 vCPUs (AMD EPYC)."]}